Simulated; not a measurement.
{"formula": "CaBiO2At", "space_group": "I4mm", "property": "electric field gradients and quadrupole couplings", "method": {"name": "r²SCAN", "program": "dft", "known_error": "In our tests on 74 crystals, 83 quadrupole couplings of various elements lay typically 10% from the measured ones, and within 25% four times in five, though small ones can be far off."}, "notes": ["The gradients are for atoms at rest. Vzz is the tensor's principal value of largest size. A coupling is the size of eQVzz/h, for the isotope's tabulated quadrupole moment Q (Stone, IAEA, INDC(NDS)-0833, 2021, and for Bi arXiv:2503.19488). The gradients are calculated with harder PAW data than usual, which can change the gradients at elements other than Bi by about a tenth.", "Spin–orbit coupling is left out, which can move the gradients at and beside Bi and At. In our tests it moved some heavy elements' by next to nothing, and Bi's in Bi₂Se₃ by over half.", "The remaining notes are on the crystal's structure and ground state.", "Nearly all the compounds of At from which the hull is built are copies of like elements' compounds, so a missing competing phase is likelier than usual.", "Spin–orbit coupling, left out unless a result names it, is strong in At. In our r²SCAN tests it raised four astatides' formation energies by 0.2 eV per At atom, lowered KAtF₄'s by as much, and narrowed the astatides' gaps by up to 0.9 eV.", "The ground state's two gaps alone don't show whether spin–orbit coupling has inverted the bands.", "The gap in r²SCAN is typically 20 to 30% too narrow, by our tests.", "With spin–orbit coupling a gap in r²SCAN is usually too narrow, unless the bands are inverted, so it needn't be nearer the real one than the gap without."], "values": {"sites": {"Ca": {"Vzz_1e21_V_per_m2": 2.71, "asymmetry": 0.0, "isotope": "43Ca", "quadrupole_coupling_size_MHz": 2.67, "highest_NQR_line_MHz": 0.573}, "Bi": {"Vzz_1e21_V_per_m2": -16.3, "asymmetry": 0.0, "Vzz_axis": "along c", "isotope": "209Bi", "quadrupole_coupling_size_MHz": 166, "highest_NQR_line_MHz": 27.7}, "O": {"Vzz_1e21_V_per_m2": 7.89, "asymmetry": 0.71, "isotope": "17O", "quadrupole_coupling_size_MHz": 4.88, "highest_NQR_line_MHz": 1.36}, "At": {"Vzz_1e21_V_per_m2": 15.6, "asymmetry": 0.0}}}, "structure": {"cell": {"a": 4.027, "c": 13.749}, "sites": [["Ca", "2a", 0, 0, 0], ["Bi", "2a", 0, 0, 0.3453], ["O", "4b", 0, 0.5, 0.418], ["At", "2a", 0, 0, 0.6569]], "relaxed_in": "r²SCAN", "starting_structure": "a guess, made by putting other elements into another crystal's structure, with its cell estimated from like compounds, by learned potentials and a fit to DFT's volumes"}, "ground_state": {"method": "r²SCAN", "program": "dft", "energy_above_hull_meV_per_atom": 0, "magnetic_order": "none"}, "notes_on_the_results": {"notes": ["By Löwdin's projections, Bi's p orbital along the axis of Vzz holds 0.69 electrons, and the two across it 0.55 each on average. These counts move charge from anions to cations, so they compare only between sites with like neighbours, and to about 0.03 electron. In our tests an imbalance of under 0.2 electron followed the gradient poorly."]}, "run_times": {"this_property": ["r²SCAN single point with electric field gradients (5 atoms, 400 k-points, 800 eV cutoff): 29 s on 4 vCPUs (Intel Xeon).", "r²SCAN single point (5 atoms, 400 k-points): 17 s on 4 vCPUs (Intel Xeon).", "Together these used 3.1 vCPU-minutes."]}}